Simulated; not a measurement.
{"formula": "La4SnAsSe2", "space_group": "P2/m", "property": "orbital make-up of the electronic states", "method": {"name": "r²SCAN+rVV10, with Löwdin's projections of the states", "program": "our DFT code", "known_error": "In our tests on 61 crystals, our DFT code and VASP agreed within 0.05 eV on a centre and 1 point on a share nine times in ten, but another choice of orbitals often changes a share by 10 to 60% of itself, and typically moves a centre by 0.1 eV, or by 0.3 for an early metal's d and 0.7 for a metal's p."}, "notes": ["Our DFT code projects the states on free atoms' orbitals, made orthogonal by Löwdin's method, and our own script averages over energy, so counts and shares are approximate.", "A shell's centre is the mean energy of the middle 80% of its filled states, over all its element's atoms, and its marks are the means around their 10% and 90% points. Its count includes its share of the bonds, so a formally empty shell has one too.", "Energies are from the Fermi level, and states are counted down to −12 eV, or −17 for La 5d, Sn 5s, Sn 5p, As 4s, As 4p and Se 4p. A shell may have gaps between its marks, so its centre is a mean and needn't be a level. Weight in a distant band can pull a mark far out, and the centre too.", "Densities of states are of both spins, and are converged to about 5%, except beside narrow peaks and in dips. Those at the Fermi level are averaged over about 0.1 eV, so beside a steep edge they take in its tail.", "The rest of the states lies in shells that aren't named, such as most elements' outer s, or in no orbital, as between the atoms. Most metals' empty p shells aren't projected on, so their neighbours' counts and shares take in part of that weight.", "The d shell of La is wide enough to take in part of the neighbours' states, so its weight in the filled states and at the Fermi level can be too high.", "The f shell of La is empty in the free atom, so its count is mixed in from other states, and its weight in the filled states and at the Fermi level depends much on the projection.", "These states are calculated without spin–orbit coupling, which would split Se 4p and Sn 5p."], "structure": {"cell": {"a": 7.615, "b": 4.429, "c": 7.669, "beta": 109.61}, "sites": [["La", "2m", 0.2448, 0, 0.7427], ["La", "2n", 0.251, 0.5, 0.2561], ["Sn", "1a", 0, 0, 0], ["As", "1f", 0, 0.5, 0.5], ["Se", "1e", 0.5, 0.5, 0], ["Se", "1g", 0.5, 0, 0.5]], "relaxed_in": "r²SCAN+rVV10", "starting_structure": "a calculated one from the Alexandria database"}, "values": {"filled_shells": {"La 5d": {"electrons_per_atom": 2.0, "centre_eV": null, "lower_mark_eV": null, "upper_mark_eV": -0.7}, "La 4f": {"electrons_per_atom": 0.2, "centre_eV": -2.02, "lower_mark_eV": -4.4, "upper_mark_eV": -0.3}, "Sn 5s": {"electrons_per_atom": 1.3, "centre_eV": -6.83, "lower_mark_eV": -7.0, "upper_mark_eV": -5.8}, "Sn 5p": {"electrons_per_atom": 2.9, "centre_eV": -1.26, "lower_mark_eV": -2.2, "upper_mark_eV": -0.8}, "As 4s": {"electrons_per_atom": 1.5, "centre_eV": -10.41, "lower_mark_eV": -10.5, "upper_mark_eV": -10.4}, "As 4p": {"electrons_per_atom": 3.8, "centre_eV": -2.43, "lower_mark_eV": -3.0, "upper_mark_eV": -2.0}, "Se 4p": {"electrons_per_atom": 4.5, "centre_eV": -4.07, "lower_mark_eV": -4.6, "upper_mark_eV": -3.2}}, "states_at_the_fermi_level_per_eV_per_atom": 0.3, "mean_states_per_eV_per_atom_in_ranges_from_the_fermi_level": {"−1.5 to 0 eV": 0.53, "−0.3 to 0 eV": 0.27, "0 to 0.3 eV": 0.41, "0 to 1.5 eV": 0.75}, "shares_at_the_fermi_level_percent": {"La 5d": 70, "La 4f": 12, "Sn 5p": 7, "Se 4p": 4, "As 4p": 2, "the rest": 4}, "states_at_the_fermi_level_per_eV_per_atom_of_its_element": {"La 5d": 0.43, "La 4f": 0.072, "Sn 5s": 0.001, "Sn 5p": 0.18, "As 4s": 0.001, "As 4p": 0.056, "Se 4p": 0.048}}, "ground_state": {"method": "r²SCAN+rVV10", "program": "our DFT code", "energy_above_hull_meV_per_atom": 25, "magnetic_order": "none"}, "notes_on_the_results": {"notes": ["Part of La 5d lies far down, among the s bands, which pull its lower mark down to −7.7 eV, and can pull its centre too, which comes out at −2.69 eV, so neither is given as a value.", "Within 1.5 eV of the Fermi level the density of states, per eV and atom and averaged over about 0.1 eV, is highest (1.57) at the upper end of that range. Within 1.5 eV of the Fermi level it is lowest (0.12) at −0.45 eV."]}, "run_times": {"this_property": ["Our DFT code, r²SCAN+rVV10 single point with density of states (8 atoms, 200 k-points, 1,215-point k-mesh for the density of states): 36 s on 16 vCPUs (AMD EPYC)."]}}